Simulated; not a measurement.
{"formula": "Li2RhF6", "space_group": "P4_2/mnm", "property": "orbital make-up of the electronic states", "method": {"name": "r²SCAN, with Löwdin's projections of the states", "program": "our DFT code", "known_error": "In our tests on 61 crystals, our DFT code and VASP agreed within 0.05 eV on a centre and 1 point on a share nine times in ten, but another choice of orbitals often changes a share by 10 to 60% of itself, and typically moves a centre by 0.1 eV, or by 0.3 for an early metal's d and 0.7 for a metal's p."}, "notes": ["Our DFT code projects the states on free atoms' orbitals, made orthogonal by Löwdin's method, and our own script averages over energy, so counts and shares are approximate.", "A shell's centre is the mean energy of the middle 80% of its filled states, over all its element's atoms, and its marks are the means around their 10% and 90% points. Its count includes its share of the bonds, so a formally empty shell has one too.", "What a shell has below the lowest energy that is counted, as in the 2s bands of N, O and F, is left out, so its count can be short.", "Energies are from the valence-band top, and states are counted down to −12 eV. A shell may have gaps between its marks, so its centre is a mean and needn't be a level. Weight in a distant band can pull a mark far out, and the centre too.", "The shares of the highest filled and the lowest empty state are means over any states that are degenerate with them. Those within 0.3 eV can differ, since a flatter band nearby can outweigh that state.", "The rest of the states lies in shells that aren't named, such as most elements' outer s, or in no orbital, as between the atoms. Most metals' empty p shells aren't projected on, so their neighbours' counts and shares take in part of that weight.", "The remaining notes are on the crystal's structure and ground state.", "r²SCAN can choose the wrong magnetic order, or give one to a crystal that really has none."], "caution": "The crystal's structure or ground state is in some doubt; see the notes after the results.", "structure": {"cell": {"a": 4.609, "c": 9.041}, "sites": [["Li", "4e", 0, 0, 0.3335], ["Rh", "2a", 0, 0, 0], ["F", "4f", 0.2917, 0.2917, 0], ["F", "8j", 0.3042, 0.3042, 0.3401]], "relaxed_in": "r²SCAN", "starting_structure": "a measured one from the Crystallography Open Database"}, "values": {"filled_shells": {"Rh 4d": {"electrons_per_atom": 6.6, "centre_eV": -3.39, "lower_mark_eV": -6.4, "upper_mark_eV": -0.3}, "F 2p": {"electrons_per_atom": 5.6, "centre_eV": -3.81, "lower_mark_eV": -5.9, "upper_mark_eV": -2.2}}, "shares_within_0.3_eV_of_the_valence_band_top_percent": {"Rh 4d": 61, "F 2p": 37, "the rest": 2}, "shares_within_0.3_eV_of_the_conduction_band_bottom_percent": {"Rh 4d": 67, "F 2p": 31, "the rest": 1}, "shares_of_the_highest_filled_state_percent": {"Rh 4d": 58, "F 2p": 41, "the rest": 1}, "shares_of_the_lowest_empty_state_percent": {"Rh 4d": 71, "F 2p": 27, "the rest": 2}, "other_spins_edge_below_the_valence_band_top_eV": 0.36, "other_spins_edge_above_the_conduction_band_bottom_eV": 2.26, "top_and_bottom_have_opposite_spins": false}, "ground_state": {"method": "r²SCAN", "program": "our DFT code", "energy_above_hull_meV_per_atom": 0, "magnetic_order": "ferromagnetic", "kind_of_order_is_decided_in_this_method": false}, "notes_on_the_results": {"notes": ["The remaining notes are on the crystal's structure and ground state.", "The magnetic order is undecided, since the lowest states are too close to rank with confidence.", "The gap depends on the order: in r²SCAN and on the same k-points, another state, with opposed spins and no net moment, has a gap that is 0.16 eV wider.", "Without a U, the gap in r²SCAN of a compound with moments on an open d shell can be several times too narrow.", "The ground state leaves out spin–orbit coupling, which is strong on Rh, and can change or remove the moments, and with them the order and any gap."]}, "run_times": {"this_property": ["Our DFT code, r²SCAN single point with density of states (18 atoms, 196 k-points, 864-point k-mesh for the density of states, spin-polarised): 28 s on 16 vCPUs (AMD EPYC)."]}}